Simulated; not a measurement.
{"formula": "Be3Al2Si6O18", "space_group": "P6/mcc", "property": "the electronic and static permittivities, Born charges and optical vibrations at Γ", "method": {"name": "the dielectric response, starting from the crystal as relaxed in RPBE", "program": "our DFT code", "run_in": "RPBE", "as_run": ["Our DFT code calculated the response to a field and the vibrations at Γ by perturbation theory in RPBE, for the relaxed crystal."], "by_quantity": ["birefringence: RPBE, of the electrons alone, at long wavelengths; in size", "refractive index: RPBE, of the electrons alone, at long wavelengths"], "in_general": "Perturbation theory gives the electronic permittivity and, except in most magnets, the Born charges. Where it can't take the ground state's functional, another stands in. Harmonic vibrations give the ions' part. Against measurements, r²SCAN's electronic permittivity was typically 5% off (HSE06's 2%), at worst 31% high or 66% low, and the top frequency 3%. Across 120 crystals, r²SCAN's static permittivity was typically 4% off below 20, and 21% above. Our DFT code gives the electrons' response and force constants. A repeat uses VASP. Our own scripts take slopes where runs give only forces or Berry phases, impose symmetry and sum rules, find the modes, and apply Gonze and Lee's formulas."}, "notes": ["Our DFT code calculated the response to a field and the vibrations at Γ by perturbation theory in RPBE, for the relaxed crystal."], "structure": {"cell": {"a": 9.373, "c": 9.323}, "sites": [["Be", "6f", 0.5, 0, 0.25], ["Al", "4c", "1/3", "2/3", 0.25], ["Si", "12l", 0.1146, 0.3864, 0], ["O", "12l", 0.0738, 0.7655, 0], ["O", "24m", 0.1445, 0.4977, 0.1456]], "relaxed_in": "RPBE", "starting_structure": "a measured one from the Crystallography Open Database"}, "values": {"electronic_permittivity": 2.53, "static_permittivity": 5.7, "refractive_index": 1.589, "birefringence": 0.005, "lowest_optical_vibration_at_Γ_in_cm⁻¹": 132, "highest_vibration_at_Γ_without_the_longitudinal_shift_in_cm⁻¹": 1192, "highest_vibration_at_Γ_with_the_longitudinal_shift_in_cm⁻¹": 1225}, "notes_on_the_results": {"notes": ["Electronic permittivity ε∞, with the ions held: 2.53 in the plane of a and b and 2.51 along c, with a mean of 2.53. Well below the gap and above the vibrations, the mean gives a refractive index of 1.589, and the birefringence is 0.005, with the lower index for a field along c.", "Born charges in e, as means over directions: Be +1.90 (principal values +1.31, +2.15 and +2.23), Al +3.08, Si +3.38 (principal values +3.05, +3.11 and +3.97), O1 −1.80 (principal values −3.35, −1.03 and −1.02), O2 −1.78 (principal values −2.45, −1.81 and −1.07).", "Static permittivity, with the ions free and the cell held: 5.63 in the plane of a and b and 5.90 along c, with a mean of 5.72. Of the 3.19 that the ions add to the mean, 0.96 comes from the vibration at 456 cm⁻¹ (kinetic energy 62% O, 19% Al and 17% Si), 0.30 from that at 401 cm⁻¹ (68% O, 18% Be and 12% Si) and 0.28 from that at 855 cm⁻¹ (54% O and 45% Si). The lowest vibration that adds 0.1 or more is at 243 cm⁻¹ (65% O and 17% Al), and adds 0.14. The polar vibrations' mean frequency, weighted by what each adds and taken over inverse squares, is 467 cm⁻¹. That leaves out those under 243 cm⁻¹, which together add only 0.10.", "Optical vibrations at Γ, without the longitudinal shift, run from 132 to 1192 cm⁻¹, and number 171. The lowest one's kinetic energy is 77% O and 17% Si, and the highest one's 80% O and 16% Si. With the field that a long polar wave brings, the highest frequency in any direction is 1225 cm⁻¹, and that vibration's kinetic energy is 71% O and 27% Si."]}, "run_times": {"this_calculation": ["Our DFT code, RPBE DFPT Γ-point phonons, permittivity and Born charges with their ground state (58 atoms, 3×3×3 k-mesh): 6.3 min on 16 vCPUs (AMD EPYC)."]}}